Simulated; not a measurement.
{"formula": "YZnPO", "space_group": "R-3m", "property": "quasiparticle band gap", "method": {"name": "G₀W₀ from r²SCAN with the DFT code's correction for the incomplete basis and the self-energy's off-diagonal terms, without phonons or spin–orbit coupling, but for the values that name the coupling", "program": "The DFT code, with the basis correction and the off-diagonal terms from", "known_error": "In our tests on 8 compounds of Zn, G₀W₀ from r²SCAN with the basis correction and the self-energy's diagonal alone missed 4 measured band gaps by 0.3 eV on average (by 11% in the median) and by 0.6 at worst, and was too wide in 3 and too narrow in 1. It lay from 0.13 eV below to 1.20 eV above the 4 measured optical gaps, which excitons can lower, and differed from them by 18% in the median. Spin–orbit coupling was included in those tests. This record also has the off-diagonal terms, which usually narrow the gaps of Zn's oxides. With them and with spin–orbit coupling, in 3 compounds of Zn, G₀W₀ from r²SCAN missed 3 measured band gaps by 0.2 eV on average (by 9% in the median) and by 0.3 at worst, and was too wide in 2 and too narrow in 1."}, "notes": ["For the gap with spin–orbit coupling, each band edge is moved as the coupling moves it in r²SCAN.", "Coordinates of k are in the reciprocal axes of the conventional cell."], "caution": "Some of these results are doubtful; see the notes after them.", "values": {"band_gap_eV": 2.31, "gap_type": "indirect, but nearly direct", "valence_top_at": "zone-boundary point k = (0, 0, 1.5)", "conduction_bottom_at": "Γ", "least_direct_gap_eV": 2.35, "least_direct_gap_at": "Γ", "numerical_error_eV": 0.26, "quasiparticle_weight_at_valence_top": 0.78, "quasiparticle_weight_at_conduction_bottom": 0.81, "gap_between_the_same_states_in_r²SCAN_eV": 1.59, "gap_between_the_same_states_with_bare_exchange_eV": null, "band_gap_with_spin_orbit_eV": 2.29, "least_direct_gap_with_spin_orbit_eV": 2.33}, "structure": {"cell": {"a": 3.875, "c": 30.299}, "sites": [["Y", "6c", 0, 0, 0.1203], ["Zn", "6c", 0, 0, 0.3037], ["P", "6c", 0, 0, 0.3877], ["O", "6c", 0, 0, 0.1945]], "relaxed_in": "r²SCAN", "starting_structure": "a calculated one from the Materials Project"}, "ground_state": {"method": "r²SCAN", "program": "dft", "energy_above_hull_meV_per_atom": 0, "band_gap_eV": 1.56, "magnetic_order": "none"}, "notes_on_the_results": {"notes": ["Other k-points, in another valley or along a flat band, lie so near an edge in energy that whether the gap is direct is too close to tell. Taken at face value, the valence band is 0.04 eV lower at Γ than at the zone-boundary point k = (0, 0, 1.5).", "In r²SCAN the conduction-band bottom lies elsewhere, at a point near k = (0.31, 0.3, 0.03). G₀W₀ puts the band there 0.16 eV above its own bottom.", "On 64 k-points, with the screening and the empty bands cut off at 100 eV, G₀W₀'s gap is an unconverged 2.04 eV between the two states that form the edges with the basis correction, but before the bands mix. Extrapolating the mesh, from 32 and 64 points, changes that by +0.04 eV. The DFT code's own correction for the incomplete basis, taken from two further runs on that finer mesh, one without it and one with it and with the program's own choice of bands and screening cutoff, changes it by +0.26 eV. The self-energy's off-diagonal terms, which let the bands mix, are from one more run on that mesh, and change the gap by −0.03 eV. An edge lies between the mesh's points, where the correction is interpolated. The numerical error is about ±0.26 eV, mostly from the basis. The basis's share of that error isn't measured for this crystal, but is taken as 40% of the correction, and at least 0.25 eV. That of the mixing isn't estimated, and is left out.", "An edge lies at a k-point that only the coarser mesh has, so the gap with bare exchange isn't given.", "Where r²SCAN mixes Zn's filled 3d levels into the valence top, the off-diagonal terms can undo part of that and raise the top, though no second code has checked by how much.", "The weights Z, the gaps between the same states and any remark on the bands' order are for the states before they mix.", "The compact d levels of Zn converge very slowly with the basis in GW, so where they form a band edge, the gap rests on the DFT code's correction for that basis, and may be off by a few tenths of an eV. Its accuracy isn't established for Zn, where the error may be larger.", "Spin–orbit coupling changes r²SCAN's gap by under 0.02 eV.", "The quasiparticle equation is linearised, but for the off-diagonal terms' effect, which is the difference between its roots with and without them. The weights Z are from the runs without the basis correction.", "The DFT code gives the quasiparticle levels and their correction for the basis, and our own scripts extrapolate them in k-points and interpolate them onto a denser mesh of k-points.", "The remaining notes are on the crystal's structure and ground state.", "Learned potentials relaxed some other structures of this formula and put them higher, and DFT didn't calculate them, so one may still be lower."]}, "run_times": {"this_property": ["G₀W₀@r²SCAN quasiparticle energies with their ground state, 2 runs (8 atoms, 332 bands, 100 eV screening cutoff): 15 s (32 k-points) and 23 s (64 k-points) on 4 vCPUs (AMD EPYC).", "r²SCAN single point with band energies, 2 runs (8 atoms, 100 k-points): 5 s (bands at 8 k-points) and 5 s (bands at 2 k-points) on 4 vCPUs (AMD EPYC).", "G₀W₀@r²SCAN quasiparticle energies without the basis correction, with their ground state (8 atoms, 64 k-points, 332 bands, 100 eV screening cutoff): 1.8 min on 4 vCPUs (Intel Xeon).", "G₀W₀@r²SCAN quasiparticle energies with the basis correction, with their ground state (8 atoms, 64 k-points, 213 bands, 100 eV screening cutoff): 1.7 min on 4 vCPUs (Intel Xeon).", "G₀W₀@r²SCAN quasiparticle energies with the basis correction and off-diagonal terms, with their ground state (8 atoms, 64 k-points, 213 bands, 100 eV screening cutoff): 44 s on 4 vCPUs (Intel Xeon).", "r²SCAN+SOC single point with band energies (8 atoms, 100 k-points, with a search for the band edges over many further k-points): 8 s on 16 vCPUs (AMD EPYC).", "Together these used 22 vCPU-minutes."]}}